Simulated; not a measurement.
{"formula": "CsYTe3O8", "space_group": "R-3", "property": "refractive index and optical absorption", "method": {"name": "r²SCAN by independent particles, moved to HSE06's gap, without excitons, local fields, phonons or spin–orbit coupling", "program": "dft", "known_error": "In our tests on 54 crystals with direct gaps over 1.2 eV, it missed the refractive index measured below the gap by 3% on average, while Abbe numbers were about a quarter too high, and absorption near the edge was often only half the measured."}, "notes": ["If p, d or f levels of Te form a band edge, spin–orbit coupling mixes them, which can brighten a weak or forbidden transition, though not one that parity forbids.", "Coordinates of k are in the reciprocal axes of the conventional cell.", "The remaining notes are on the crystal's structure and ground state.", "The gap in r²SCAN is typically 20 to 30% too narrow, by our tests."], "values": {"refractive_index_at_long_wavelengths": 1.98, "electronic_permittivity": 3.93, "refractive_index_at_589_nm": 2.04, "refractive_index_at_589_nm_by_polarisation": {"across c": 2.04, "along c": 2.03}, "birefringence_at_long_wavelengths": 0.018, "birefringence_at_589_nm": 0.015, "abbe_number": 26, "onset_of_direct_absorption_at_1_per_μm_eV": 4.73, "onset_above_band_gap_eV": 0.06, "onset_of_direct_absorption_at_10_per_μm_eV": 4.86, "direct_absorption_at_589_nm_per_μm": 0, "efficiency_of_an_ideal_solar_cell_0.5_μm_thick_by_direct_absorption_percent": 0.0}, "structure": {"cell": {"a": 7.341, "c": 29.149}, "sites": [["Cs", "6c", 0, 0, 0.1422], ["Y", "3a", 0, 0, 0], ["Y", "3b", 0, 0, 0.5], ["Te", "18f", 0.0011, 0.4972, 0.9402], ["O", "6c", 0, 0, 0.261], ["O", "6c", 0, 0, 0.383], ["O", "18f", 0.0062, 0.2486, 0.9515], ["O", "18f", 0.0413, 0.5244, 0.1227]], "relaxed_in": "r²SCAN", "starting_structure": "a measured one from the Crystallography Open Database"}, "ground_state": {"method": "r²SCAN", "program": "dft", "energy_above_hull_meV_per_atom": 0, "magnetic_order": "none"}, "notes_on_the_results": {"notes": ["Every transition is moved up by 0.83 eV, which makes the least direct gap 4.73 eV, as in HSE06. The band gap in HSE06 is 4.67 eV, and without phonons nothing is absorbed between the two.", "The transition across r²SCAN's least direct gap, at a point near k = (0.48, −0.19, 0.17), is weak: its Kane energy 2|p|²/m is 0.19 eV, as a mean over polarisations (0.22 across c and 0.12 along c). The first transition at that point whose mean Kane energy is 1 eV or more lies 0.99 eV higher.", "Up to 12 eV, the mean ε₂, smoothed, has peaks of 3.4 at 5.0 eV, 5.0 at 6.0 eV, 4.1 at 7.0 eV and 5.5 at 8.6 eV.", "The onsets share the error of HSE06's gap. In our tests on crystals other than halides to which it gave 4 to 6 eV, HSE06 missed 14 measured band gaps by 0.4 eV on average, nearly always too narrow, and 28 edges of absorption by as much, either way."]}, "run_times": {"this_property": ["HSE06 single point with band energies (26 atoms, 16 k-points, bands at 5 k-points): 29 s on 16 vCPUs (AMD EPYC).", "r²SCAN single point with independent-particle optics, 2 runs (26 atoms, 49 k-points): 16 s (1 k-point for the optics, 60 empty bands) and 14 min (101 empty bands) on 4 vCPUs (AMD EPYC).", "Together these used 66 vCPU-minutes."]}}